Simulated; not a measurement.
{"formula": "ZnS", "space_group": "P3m1", "property": "electronic permittivity and Born charges", "method": {"name": "HSE06 perturbation theory, with the ions held, on the structure from r²SCAN", "program": "dft", "known_error": "In our tests of HSE06 on 19 crystals without moments, the electronic permittivity was typically 2% from the measured one, and at worst 35% too low."}, "notes": ["The indices and the reflectance, at normal incidence, hold well below the gap and above the vibrations, and the polarisability is by Clausius and Mossotti's relation. A single permittivity is a mean over directions, and the single index and the reflectance follow from the mean electronic permittivity. The principal indices are listed lowest first, and the birefringence is their spread.", "Tensors have x along a and y in the plane of a and b, and a Born tensor is that of the atom at its site's listed position, with a row for each direction of the field. An element's sites are numbered in the structure's order.", "The structure's stability wasn't tested in HSE06.", "The remaining notes are on the crystal's structure and ground state.", "The gap in r²SCAN is typically 20 to 30% too narrow, by our tests."], "structure": {"cell": {"a": 3.81, "c": 56.043}, "sites": [["Zn", "1a", 0, 0, 0], ["Zn", "1a", 0, 0, 0.1112], ["Zn", "1a", 0, 0, 0.2778], ["Zn", "1a", 0, 0, 0.389], ["Zn", "1a", 0, 0, 0.6112], ["Zn", "1a", 0, 0, 0.7778], ["Zn", "1b", "1/3", "2/3", 0.0556], ["Zn", "1b", "1/3", "2/3", 0.2222], ["Zn", "1b", "1/3", "2/3", 0.4445], ["Zn", "1b", "1/3", "2/3", 0.5557], ["Zn", "1b", "1/3", "2/3", 0.7222], ["Zn", "1b", "1/3", "2/3", 0.8889], ["Zn", "1c", "2/3", "1/3", 0.1667], ["Zn", "1c", "2/3", "1/3", 0.3334], ["Zn", "1c", "2/3", "1/3", 0.5001], ["Zn", "1c", "2/3", "1/3", 0.6667], ["Zn", "1c", "2/3", "1/3", 0.8333], ["Zn", "1c", "2/3", "1/3", 0.9445], ["S", "1a", 0, 0, 0.0696], ["S", "1a", 0, 0, 0.2361], ["S", "1a", 0, 0, 0.3473], ["S", "1a", 0, 0, 0.5696], ["S", "1a", 0, 0, 0.7361], ["S", "1a", 0, 0, 0.9584], ["S", "1b", "1/3", "2/3", 0.0139], ["S", "1b", "1/3", "2/3", 0.1806], ["S", "1b", "1/3", "2/3", 0.4028], ["S", "1b", "1/3", "2/3", 0.5141], ["S", "1b", "1/3", "2/3", 0.6806], ["S", "1b", "1/3", "2/3", 0.8472], ["S", "1c", "2/3", "1/3", 0.1251], ["S", "1c", "2/3", "1/3", 0.2917], ["S", "1c", "2/3", "1/3", 0.4584], ["S", "1c", "2/3", "1/3", 0.6251], ["S", "1c", "2/3", "1/3", 0.7917], ["S", "1c", "2/3", "1/3", 0.9029]], "relaxed_in": "r²SCAN", "starting_structure": "a calculated one from the Materials Project"}, "values": {"electronic_permittivity": 5.13, "refractive_index": 2.27, "principal_refractive_indices": [2.263, 2.263, 2.27], "birefringence": 0.007, "reflectance_below_the_gap": 0.15, "electronic_polarisability_Å3_per_formula_unit": 5.41, "electronic_permittivity_tensor": [[5.12, 0, 0], [0, 5.12, 0], [0, 0, 5.15]], "born_charges_e": [{"site": "Zn1", "mean": 2.0, "tensor": [[1.98, 0, 0], [0, 1.98, 0], [0, 0, 2.04]]}, {"site": "Zn2", "mean": 2.01}, {"site": "Zn3", "mean": 2.0, "tensor": [[1.98, 0, 0], [0, 1.98, 0], [0, 0, 2.04]]}, {"site": "Zn4", "mean": 2.01}, {"site": "Zn5", "mean": 2.01}, {"site": "Zn6", "mean": 2.01}, {"site": "Zn7", "mean": 2.0}, {"site": "Zn8", "mean": 2.01}, {"site": "Zn9", "mean": 2.0, "tensor": [[1.98, 0, 0], [0, 1.98, 0], [0, 0, 2.04]]}, {"site": "Zn10", "mean": 2.01}, {"site": "Zn11", "mean": 2.01}, {"site": "Zn12", "mean": 2.0}, {"site": "Zn13", "mean": 2.01}, {"site": "Zn14", "mean": 2.0}, {"site": "Zn15", "mean": 2.0}, {"site": "Zn16", "mean": 2.01}, {"site": "Zn17", "mean": 2.0, "tensor": [[1.98, 0, 0], [0, 1.98, 0], [0, 0, 2.04]]}, {"site": "Zn18", "mean": 2.01}, {"site": "S1", "mean": -2.0, "tensor": [[-1.99, 0, 0], [0, -1.99, 0], [0, 0, -2.02]]}, {"site": "S2", "mean": -2.0}, {"site": "S3", "mean": -2.0, "tensor": [[-1.99, 0, 0], [0, -1.99, 0], [0, 0, -2.02]]}, {"site": "S4", "mean": -2.01, "tensor": [[-2.01, 0, 0], [0, -2.01, 0], [0, 0, -2.0]]}, {"site": "S5", "mean": -2.01}, {"site": "S6", "mean": -2.0}, {"site": "S7", "mean": -2.0, "tensor": [[-1.99, 0, 0], [0, -1.99, 0], [0, 0, -2.03]]}, {"site": "S8", "mean": -2.01}, {"site": "S9", "mean": -2.0}, {"site": "S10", "mean": -2.0, "tensor": [[-1.99, 0, 0], [0, -1.99, 0], [0, 0, -2.02]]}, {"site": "S11", "mean": -2.01}, {"site": "S12", "mean": -2.0, "tensor": [[-1.99, 0, 0], [0, -1.99, 0], [0, 0, -2.03]]}, {"site": "S13", "mean": -2.01, "tensor": [[-2.01, 0, 0], [0, -2.01, 0], [0, 0, -2.0]]}, {"site": "S14", "mean": -2.0, "tensor": [[-1.99, 0, 0], [0, -1.99, 0], [0, 0, -2.03]]}, {"site": "S15", "mean": -2.0, "tensor": [[-1.99, 0, 0], [0, -1.99, 0], [0, 0, -2.03]]}, {"site": "S16", "mean": -2.01}, {"site": "S17", "mean": -2.0}, {"site": "S18", "mean": -2.0, "tensor": [[-1.99, 0, 0], [0, -1.99, 0], [0, 0, -2.02]]}]}, "measured": ["Measured on ZnS (zincblende, F-43m): electronic permittivity 5.35.", "Measured on ZnS (phase not stated): electronic permittivity 5.14 (298 K).", "Measured on ZnS (ZnS type): electronic permittivity 5.07.", "Measured on ZnS (phase not stated): refractive index 2.356 (Ag-activated).", "Measured on ZnS (zincblende, F-43m): refractive index 2.37 (average index).", "Measured on ZnS (wurtzite, P63mc): size of the birefringence 0.02.", "Measured on ZnS (wurtzite, P63mc): size of the birefringence 0.004 (single crystal, at 1400 nm)."], "ground_state": {"method": "r²SCAN", "program": "dft", "energy_above_hull_meV_per_atom": 0, "magnetic_order": "none"}, "run_times": {"this_property": ["HSE06 single point (36 atoms, 25 k-points): 1.7 min on 16 vCPUs (Intel Xeon).", "HSE06 DFPT permittivity and Born charges with their ground state (36 atoms, 25 k-points, further k-points of its own for the field's response): 23 min on 32 vCPUs (Intel Xeon).", "Together these used 13 vCPU-hours."]}}